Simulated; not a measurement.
{"formula": "Pt2MnSi", "space_group": "Cmcm", "property": "orbital make-up of the electronic states", "method": {"name": "r²SCAN, with Löwdin's projections of the states", "program": "our DFT code", "known_error": "In our tests on 61 crystals, our DFT code and VASP agreed within 0.05 eV on a centre and 1 point on a share nine times in ten, but another choice of orbitals often changes a share by 10 to 60% of itself, and typically moves a centre by 0.1 eV, or by 0.3 for an early metal's d and 0.7 for a metal's p."}, "notes": ["Our DFT code projects the states on free atoms' orbitals, made orthogonal by Löwdin's method, and our own script averages over energy, so counts and shares are approximate.", "A shell's centre is the mean energy of the middle 80% of its filled states, over all its element's atoms, and its marks are the means around their 10% and 90% points. Its count includes its share of the bonds, so a formally empty shell has one too.", "Energies are from the Fermi level, and states are counted down to −12 eV, or −17 for Si 3p. A shell may have gaps between its marks, so its centre is a mean and needn't be a level. Weight in a distant band can pull a mark far out, and the centre too.", "Densities of states are of both spins, and are converged to about 5%, except beside narrow peaks and in dips. Those at the Fermi level are averaged over about 0.1 eV, so beside a steep edge they take in its tail.", "The rest of the states lies in shells that aren't named, such as most elements' outer s, or in no orbital, as between the atoms. Most metals' empty p shells aren't projected on, so their neighbours' counts and shares take in part of that weight.", "These states are calculated without spin–orbit coupling, which would split Pt 5d.", "The remaining notes are on the crystal's structure and ground state.", "r²SCAN can give a metal moments that are too large, or that the real one lacks, and can choose the wrong order."], "caution": "The crystal's structure or ground state is in some doubt; see the notes after the results.", "structure": {"cell": {"a": 3.401, "b": 10.107, "c": 6.941}, "sites": [["Pt", "8f", 0, 0.1341, 0.0421], ["Mn", "4c", 0, 0.4662, 0.25], ["Si", "4c", 0, 0.7389, 0.25]], "relaxed_in": "r²SCAN", "starting_structure": "a calculated one from the Alexandria database"}, "values": {"filled_shells": {"Pt 5d": {"electrons_per_atom": 9.0, "centre_eV": -4.16, "lower_mark_eV": -6.5, "upper_mark_eV": -1.8}, "Mn 3d": {"electrons_per_atom": 5.5, "centre_eV": -3.28, "lower_mark_eV": -5.2, "upper_mark_eV": -1.6}, "Si 3p": {"electrons_per_atom": 2.9, "centre_eV": -5.27, "lower_mark_eV": -7.8, "upper_mark_eV": -1.1}}, "states_at_the_fermi_level_per_eV_per_atom": 0.23, "mean_states_per_eV_per_atom_in_ranges_from_the_fermi_level": {"−1.5 to 0 eV": 0.41, "−0.3 to 0 eV": 0.24, "0 to 0.3 eV": 0.22, "0 to 1.5 eV": 0.38}, "shares_at_the_fermi_level_percent": {"Pt 5d": 31, "Si 3p": 24, "Mn 3d": 17, "the rest": 28}, "states_at_the_fermi_level_per_eV_per_atom_of_its_element": {"Pt 5d": 0.14, "Mn 3d": 0.15, "Si 3p": 0.22}}, "ground_state": {"method": "r²SCAN", "program": "our DFT code", "energy_above_hull_meV_per_atom": 2, "magnetic_order": "ferromagnetic", "kind_of_order_is_decided_in_this_method": false}, "notes_on_the_results": {"notes": ["Within 1.5 eV of the Fermi level the density of states, per eV and atom and averaged over about 0.1 eV, is highest (0.82) at the lower end of that range. Within 1.5 eV of the Fermi level it is lowest (0.21) at +0.20 eV.", "The remaining notes are on the crystal's structure and ground state.", "The magnetic order is undecided, since the lowest states are too close to rank with confidence."]}, "run_times": {"this_property": ["Our DFT code, r²SCAN single point with density of states (8 atoms, 605 k-points, 4,000-point k-mesh for the density of states, spin-polarised): 56 s on 16 vCPUs (AMD EPYC)."]}}